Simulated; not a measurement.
{"material": "C2/m TaAs₂(20-1) on I4/mmm WSi₂(001)", "family": "joints between two conductors", "design": {"substrate": "WSi2", "film": "TaAs2", "fit": 1}, "method": "One abrupt interface between two stoichiometric slabs in vacuum, at 0 K, with the film strained to the substrate. Indices are on the axes of each space group's standard setting. Each crystal was relaxed beforehand in r²SCAN+rVV10 in VASP. The learned potential PET-MAD ranked its faces and endings, and with D3 chose the arrangement, and but for magnetic metals and some other magnets set the film's thinning and inner displacements and each slab's far face, which DFT holds as they are. r²SCAN+rVV10 in our DFT code (PAW, 480 eV, dipole correction) relaxed up to 6 Å on each side of the interface, and the same atoms of each slab alone, for up to three pairs of endings. The values are those of the pair with the highest work of separation less the cost of its two cuts, which is the potential's less what the bare slabs gain in DFT.", "check_against_measurements": {"summary": "The works were compared with published values for 30 pairs. The 6 pairs of solid elements, whose values rest on estimated surface energies, were 0.27 J/m² off (root mean square), but the 24 of a metal on a carbide, nitride or boride, mostly measured as liquid drops and then raised by 28% (the median by which the solid metals' calculated surface energies exceed their liquids' measured surface tensions), were 1.3 J/m² too high on average, and their differences hardly beat predicting none (1.15 against 1.26 J/m²). The work functions of 41 faces, nearly all of elements, were 0.31 eV off, and 0.11 eV too low on average. Works between other compounds, and the distance, are unchecked. About a fifth of the library was added after this comparison: most of its magnets, ordered alloys and semimetals, every crystal of over 24 atoms, and those with Pr, Nd or a noble gas.", "properties": {"work of separation": {"bar": "missed, with an error in a change of 1.18 J/m², against a bar of 0.45 and 1.44 for predicting no change", "least_change_taken_as_resolved": "1.45 J/m²"}, "contact potential": {"bar": "missed, with an error in a change of 0.41 eV, against a bar of 0.30 and 0.82 for predicting no change", "least_change_taken_as_resolved": "0.45 eV"}}}, "warnings": ["Nothing tests how far the two crystals would react in time, or whether this interface could be grown. Other faces, endings or oxygen contents can give very different values."], "caution": "Some of these results are doubtful; see the notes after them.", "substrate": {"formula": "WSi2", "space_group": "I4/mmm", "lattice_lengths_A": [3.204, 3.204, 7.795], "face": "(001)", "cells_in_the_ending": 1, "outer_planes_before_relaxing": "Si, W at 1.3 Å, Si at 2.6 Å", "on_the_relaxed_bare_face": "each element's outermost atom lies at a depth of 0.0 Å for Si and 1.2 Å for W", "bare_work_function_eV": 4.6}, "film": {"formula": "TaAs2", "space_group": "C2/m", "lattice_lengths_A": [9.348, 3.406, 7.78], "face": "(20-1)", "cells_in_the_ending": 1, "outer_planes_before_relaxing": "As₂, Ta at 0.8 Å, Ta at 1.9 Å, As₂ at 2.6 Å", "on_the_relaxed_bare_face": "each element's outermost atom lies at a depth of 0.0 Å for As and 1.0 Å for Ta", "note": "The lattice lengths are the unstrained crystal's, and the bare levels the strained film's.", "bare_work_function_eV": 5.14}, "fit": "4 cells of TaAs₂(20-1) on 9 of WSi₂(001), with [1-12] along [120], in 92.4 Å² and 153 atoms; the film is strained by +2.9% and −3.1% in the plane and +0.3% along its normal", "values": {"work_of_separation_J_per_m2": 2.31, "shortest_distance_across_A": 2.37, "contact_potential_eV": 0.54}, "standard_errors": {}, "definitions": {"work_of_separation_J_per_m2": "The energy to part the interface into two relaxed slabs, with the film still strained.", "shortest_distance_across_A": "The shortest distance between an atom of the substrate and one of the film.", "contact_potential_eV": "The film's work function less the substrate's, on the bare faces that join."}, "search": ["the learned potential PET-MAD, with D3's dispersion, relaxed 32 placings, and has a work of separation of 2.26 J/m² for this one", "WSi₂ ends, before relaxing and in one cell of its face, in Si, W at 1.3 Å, Si at 2.6 Å", "TaAs₂ ends, before relaxing and in one cell of its face, in As₂, Ta at 0.8 Å, Ta at 1.9 Å, As₂ at 2.6 Å"], "other_endings": [], "bonding": "shortest distance across 2.37 Å (As–Si, the film's atom first); contacts within 1.17 times their covalent radii and 0.7 Å of both atoms' shortest: As–Si 7.6 per nm² at 2.37–2.67 Å, Ta–Si 5.4 per nm² at 2.70–3.16 Å, As–W 3.2 per nm² at 2.99–3.06 Å", "structure": {"cell_A": [[3.204, 6.407, 0.0], [-12.814, 3.204, 0.0], [0.0, 0.0, 38.4]], "symbols": "Si W Si Si W Si Si W Si Si W Si Si W Si Si W Si Si W Si Si W Si Si W Si Si W Si Si W Si Si W Si Si W Si Si W Si Si W Si Si W Si Si W Si Si W Si Si W Si Si W Si Si W Si Si W Si Si W Si Si W Si Si W Si Si W Si Si W Si As As Ta Ta As As As As Ta Ta As As As As Ta Ta As As As As Ta Ta As As As As Ta Ta As As As As Ta Ta As As As As Ta Ta As As As As Ta Ta As As As As Ta Ta As As As As Ta Ta As As As As Ta Ta As As As As Ta Ta As As", "substrate_atoms": 81, "positions_from_the_learned_potential_A": [[-8.0, 4.8, 7.1], [-9.61, 3.2, 8.38], [-8.01, 4.8, 9.63], [-9.61, 3.2, 10.93], [-8.01, 4.81, 12.22], [-9.61, 3.2, 13.54], [-8.02, 4.8, 14.88], [-9.63, 3.18, 16.23], [-7.98, 4.77, 17.49], [-8.0, 8.01, 7.1], [-9.61, 6.41, 8.38], [-8.01, 8.01, 9.63], [-9.61, 6.41, 10.93], [-8.01, 8.01, 12.22], [-9.61, 6.39, 13.53], [-8.01, 8.02, 14.89], [-9.62, 6.4, 16.08], [-8.09, 7.94, 17.42], [-4.8, 4.8, 7.1], [-6.4, 3.2, 8.38], [-4.8, 4.8, 9.63], [-6.41, 3.2, 10.93], [-4.81, 4.81, 12.22], [-6.41, 3.22, 13.51], [-4.81, 4.83, 14.82], [-6.38, 3.2, 16.02], [-4.71, 4.67, 17.45], [-4.8, 8.01, 7.1], [-6.4, 6.41, 8.38], [-4.8, 8.01, 9.63], [-6.41, 6.41, 10.93], [-4.81, 8.01, 12.22], [-6.42, 6.41, 13.54], [-4.82, 8.0, 14.84], [-6.37, 6.39, 16.23], [-4.66, 7.99, 17.33], [-1.6, 4.8, 7.1], [-3.2, 3.2, 8.38], [-1.6, 4.8, 9.63], [-3.2, 3.2, 10.93], [-1.6, 4.81, 12.22], [-3.2, 3.21, 13.48], [-1.59, 4.82, 14.77], [-3.2, 3.23, 15.94], [-1.57, 4.73, 17.35], [-4.8, 1.6, 7.1], [-3.2, 6.41, 8.38], [-4.8, 1.6, 9.63], [-3.2, 6.41, 10.93], [-4.81, 1.6, 12.22], [-3.21, 6.41, 13.51], [-4.8, 1.6, 14.75], [-3.17, 6.39, 16.07], [-4.73, 1.62, 17.23], [-11.21, 4.8, 7.1], [-9.61, 9.61, 8.38], [-11.21, 4.8, 9.63], [-9.61, 9.61, 10.93], [-11.21, 4.81, 12.22], [-12.81, 3.2, 13.53], [-11.21, 4.77, 14.87], [-0.05, 0.03, 16.25], [-11.27, 4.98, 17.48], [1.61, 4.8, 7.1], [0.0, 3.2, 8.38], [1.61, 4.8, 9.63], [0.0, 3.2, 10.93], [1.6, 4.81, 12.22], [0.01, 3.19, 13.49], [1.62, 4.82, 14.8], [-0.01, 3.22, 15.98], [1.49, 4.78, 17.31], [-1.6, 1.6, 7.1], [0.0, 6.41, 8.38], [-1.6, 1.6, 9.63], [0.0, 6.41, 10.93], [-1.6, 1.6, 12.22], [0.01, 6.41, 13.5], [-1.6, 1.59, 14.8], [-0.0, 6.41, 16.02], [-1.68, 1.88, 17.39], [-10.14, 2.87, 31.3], [-7.83, 5.55, 31.02], [-8.97, 7.85, 30.35], [-8.31, 3.43, 29.36], [-9.45, 5.77, 28.78], [-7.17, 8.29, 28.46], [-8.36, 3.17, 26.63], [-9.29, 6.47, 26.39], [-7.22, 8.02, 25.79], [-9.76, 4.43, 24.69], [-7.7, 5.98, 24.09], [-8.63, 9.29, 23.85], [-9.81, 4.12, 22.03], [-7.53, 6.67, 21.75], [-8.65, 9.0, 21.13], [-7.98, 4.63, 20.16], [-9.09, 6.91, 19.44], [-9.95, 3.22, 19.12], [-0.52, 0.47, 31.3], [-11.03, 6.35, 31.02], [0.64, 5.45, 30.35], [-11.52, 4.23, 29.36], [0.16, 3.37, 28.78], [2.44, 5.89, 28.46], [-11.57, 3.97, 26.63], [0.32, 4.07, 26.39], [2.39, 5.62, 25.79], [-0.15, 2.02, 24.69], [-10.9, 6.78, 24.09], [0.99, 6.88, 23.85], [-0.21, 1.74, 21.99], [2.09, 4.26, 21.75], [0.95, 6.6, 21.14], [-11.18, 5.36, 20.14], [0.58, 4.51, 19.48], [-0.37, 0.66, 19.17], [-3.73, 1.27, 31.3], [-1.42, 3.95, 31.02], [-2.57, 6.25, 30.35], [-1.91, 1.82, 29.36], [-3.04, 4.17, 28.78], [-0.76, 6.69, 28.46], [-1.96, 1.57, 26.63], [-2.88, 4.87, 26.39], [-0.82, 6.42, 25.79], [-3.36, 2.82, 24.69], [-1.29, 4.38, 24.09], [-2.21, 7.68, 23.87], [-3.4, 2.56, 22.0], [-1.15, 5.06, 21.73], [-2.29, 7.41, 21.2], [-1.58, 2.97, 20.03], [-2.72, 5.37, 19.43], [-3.72, 1.54, 19.36], [-6.93, 2.07, 31.3], [-4.63, 4.75, 31.02], [-5.77, 7.05, 30.35], [-5.11, 2.62, 29.36], [-6.24, 4.97, 28.78], [-3.96, 7.49, 28.46], [-5.16, 2.37, 26.63], [-6.08, 5.67, 26.39], [-4.02, 7.22, 25.79], [-6.56, 3.63, 24.69], [-4.49, 5.18, 24.09], [-5.42, 8.48, 23.85], [-6.61, 3.34, 22.04], [-4.37, 5.88, 21.75], [-5.5, 8.21, 21.14], [-4.81, 3.89, 20.1], [-6.05, 6.14, 19.18], [-6.88, 2.36, 19.34]], "relaxed_positions_A": [[-8.0, 4.8, 7.1], [-9.61, 3.2, 8.38], [-8.01, 4.8, 9.63], [-9.61, 3.2, 10.93], [-8.01, 4.81, 12.22], [-9.61, 3.2, 13.54], [-8.02, 4.79, 14.88], [-9.66, 3.16, 16.25], [-8.02, 4.8, 17.51], [-8.0, 8.01, 7.1], [-9.61, 6.41, 8.38], [-8.01, 8.01, 9.63], [-9.61, 6.41, 10.93], [-8.01, 8.01, 12.22], [-9.61, 6.39, 13.52], [-8.01, 8.01, 14.89], [-9.62, 6.38, 16.07], [-8.11, 7.9, 17.42], [-4.8, 4.8, 7.1], [-6.4, 3.2, 8.38], [-4.8, 4.8, 9.63], [-6.41, 3.2, 10.93], [-4.81, 4.81, 12.22], [-6.41, 3.21, 13.51], [-4.82, 4.82, 14.84], [-6.39, 3.2, 16.05], [-4.74, 4.66, 17.48], [-4.8, 8.01, 7.1], [-6.4, 6.41, 8.38], [-4.8, 8.01, 9.63], [-6.41, 6.41, 10.93], [-4.81, 8.01, 12.22], [-6.42, 6.4, 13.53], [-4.81, 8.0, 14.85], [-6.35, 6.39, 16.25], [-4.68, 8.0, 17.34], [-1.6, 4.8, 7.1], [-3.2, 3.2, 8.38], [-1.6, 4.8, 9.63], [-3.2, 3.2, 10.93], [-1.6, 4.81, 12.22], [-3.2, 3.21, 13.48], [-1.58, 4.82, 14.78], [-3.21, 3.23, 15.96], [-1.55, 4.69, 17.37], [-4.8, 1.6, 7.1], [-3.2, 6.41, 8.38], [-4.8, 1.6, 9.63], [-3.2, 6.41, 10.93], [-4.81, 1.6, 12.22], [-3.21, 6.4, 13.51], [-4.8, 1.6, 14.76], [-3.15, 6.36, 16.13], [-4.73, 1.61, 17.22], [-11.21, 4.8, 7.1], [-9.61, 9.61, 8.38], [-11.21, 4.8, 9.63], [-9.61, 9.61, 10.93], [-11.21, 4.81, 12.22], [-12.81, 3.21, 13.52], [-11.21, 4.78, 14.87], [-0.05, 0.04, 16.27], [-11.27, 4.99, 17.51], [1.61, 4.8, 7.1], [0.0, 3.2, 8.38], [1.61, 4.8, 9.63], [0.0, 3.2, 10.93], [1.6, 4.81, 12.22], [0.01, 3.2, 13.48], [1.62, 4.82, 14.8], [-0.0, 3.22, 16.0], [1.51, 4.77, 17.31], [-1.6, 1.6, 7.1], [0.0, 6.41, 8.38], [-1.6, 1.6, 9.63], [0.0, 6.41, 10.93], [-1.6, 1.6, 12.22], [0.01, 6.41, 13.5], [-1.6, 1.6, 14.81], [0.02, 6.42, 16.04], [-1.64, 1.9, 17.42], [-10.13, 2.9, 31.35], [-7.83, 5.58, 31.07], [-8.97, 7.87, 30.4], [-8.31, 3.45, 29.4], [-9.45, 5.8, 28.83], [-7.17, 8.32, 28.51], [-8.36, 3.2, 26.68], [-9.29, 6.49, 26.44], [-7.22, 8.05, 25.84], [-9.76, 4.45, 24.74], [-7.69, 6.0, 24.14], [-8.63, 9.33, 23.91], [-9.82, 4.15, 22.06], [-7.55, 6.71, 21.79], [-8.67, 9.03, 21.2], [-8.0, 4.66, 20.21], [-9.09, 6.96, 19.48], [-9.99, 3.23, 19.22], [-0.52, 0.5, 31.35], [-11.03, 6.38, 31.07], [0.64, 5.47, 30.4], [-11.52, 4.25, 29.4], [0.16, 3.4, 28.83], [2.44, 5.92, 28.51], [-11.56, 4.0, 26.68], [0.32, 4.09, 26.44], [2.39, 5.65, 25.84], [-0.15, 2.05, 24.74], [-10.9, 6.81, 24.14], [0.99, 6.92, 23.91], [-0.22, 1.77, 22.01], [2.08, 4.29, 21.79], [0.94, 6.63, 21.19], [-11.19, 5.41, 20.18], [0.58, 4.56, 19.49], [-0.39, 0.71, 19.24], [-3.73, 1.3, 31.35], [-1.42, 3.97, 31.07], [-2.56, 6.27, 30.4], [-1.9, 1.85, 29.4], [-3.04, 4.2, 28.83], [-0.76, 6.72, 28.51], [-1.95, 1.6, 26.68], [-2.88, 4.89, 26.44], [-0.82, 6.45, 25.84], [-3.36, 2.85, 24.74], [-1.29, 4.4, 24.14], [-2.21, 7.72, 23.92], [-3.41, 2.58, 22.02], [-1.17, 5.09, 21.73], [-2.29, 7.45, 21.21], [-1.61, 3.01, 20.04], [-2.78, 5.43, 19.37], [-3.73, 1.56, 19.37], [-6.93, 2.1, 31.35], [-4.62, 4.78, 31.07], [-5.77, 7.07, 30.4], [-5.11, 2.65, 29.4], [-6.24, 5.0, 28.83], [-3.96, 7.52, 28.51], [-5.16, 2.4, 26.68], [-6.08, 5.69, 26.44], [-4.02, 7.25, 25.84], [-6.56, 3.65, 24.74], [-4.49, 5.2, 24.14], [-5.42, 8.52, 23.92], [-6.62, 3.37, 22.06], [-4.37, 5.91, 21.77], [-5.51, 8.24, 21.2], [-4.82, 3.93, 20.11], [-6.09, 6.16, 19.25], [-6.92, 2.38, 19.38]], "largest_force_eV_per_A": 0.049}, "notes_on_the_results": {"warnings": ["TaAs₂ has few states at its Fermi level, which its faces, strain or doping can therefore move, and it's calculated without spin–orbit coupling."]}, "run_times": ["structure search with the learned potential PET-MAD and D3 (153 atoms): 159 s on 16 vCPUs (AMD EPYC).", "r²SCAN+rVV10 relaxation of a slab in our DFT code, 3 runs (72 to 153 atoms): 79 to 367 s each on 16 vCPUs (Intel Xeon).", "r²SCAN+rVV10 single point of a slab in our DFT code (153 atoms): 500 s on 60 vCPUs (AMD EPYC).", "r²SCAN+rVV10 single point of a slab in our DFT code, 2 runs (72 to 81 atoms): 179 to 282 s each on 16 vCPUs (Intel Xeon)."]}